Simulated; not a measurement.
{"formula": "NaRhZrO4", "space_group": "Imma", "property": "point defect", "of": {"defect": "Na on Rh's site"}, "method": {"name": "DD-RSH-CAM supercell at one k-point, with the atoms held where r²SCAN left them after a search in PBEsol, and corrected for its size", "program": "VASP 6.6.1, with our DFT code for the band gap and the permittivities, and pydefect 0.10.1 for the correction"}, "notes": ["Charges from 0 to −2 were calculated, in a supercell of 84 atoms whose images lie 10.7 Å apart. There, at one mean-value k-point, away from Γ, VASP relaxed nine defect structures with PBEsol, and then, with r²SCAN, the best at each charge that the defect held. A relaxation stops, often at its first step in the second functional, once it is predicted to gain under 4 meV more in the first or 8 meV in the second, and that gain is counted. One that runs out of steps may have up to 50 meV left. The size correction (after Kumagai and Oba) uses a static permittivity of 17 to 20 by axis.", "VASP then ran DD-RSH-CAM on three of the defect's structures and on the perfect cell, with the atoms held. Those are the states that were stable in r²SCAN or might become so, and the hybrid hasn't tested any other charge. The valence-band top is the perfect cell's highest level, moved by r²SCAN's step from its k-point to the true top, and the gap of 4.7 eV is DD-RSH-CAM's by our DFT code. DD-RSH-CAM's share of exact exchange falls from 100% at short range to 21% at long range, which is the inverse of the crystal's electronic permittivity, and is half way between at 0.4 Å. Where a band edge is made of d levels whose shell isn't full, DD-RSH-CAM's gap can be far too wide: by 1 to 3 eV in the monoxides from MnO to NiO (Liu et al., 2020, J. Phys.: Condens. Matter 32, 015502). In our tests it is 0.7 eV too wide in TiO₂, whose shell is empty, and in LiCoO₂, whose cobalt has no moment, it is 6.5 eV where HSE06 gives 4.2.", "Only the nearest neighbours are listed, so longer bonds may be left out.", "The remaining notes are on the crystal's structure and ground state.", "In our tests on compounds of Rh, Ir, Pd, Pt or Au with oxygen or a halogen, the gap in r²SCAN was typically 30 to 50% narrower than HSE06's, which may itself be too wide."], "caution": "Some of these results are doubtful; see the notes after them.", "values": {"host_band_gap_eV": 4.73, "stable_charges": [0, -1, -2], "further_charges_may_be_stable": true, "transition_levels": [{"charges": "0/-1", "above_valence_band_eV": null, "below_conduction_band_eV": null}, {"charges": "-1/-2", "above_valence_band_eV": 1.72, "below_conduction_band_eV": 3.01}]}, "structure": {"cell": {"a": 6.469, "b": 6.528, "c": 8.451}, "sites": [["Na", "4e", 0, 0.25, 0.6178], ["Rh", "4c", 0.25, 0.25, 0.25], ["Zr", "4a", 0, 0, 0], ["O", "8h", 0, 0.0485, 0.2469], ["O", "8i", 0.2067, 0.25, 0.0043]], "relaxed_in": "r²SCAN", "starting_structure": "a calculated one from the Alexandria database"}, "ground_state": {"method": "r²SCAN", "program": "our DFT code", "energy_above_hull_meV_per_atom": 107, "magnetic_order": "none"}, "notes_on_the_results": {"notes": ["As the Fermi level rises through the gap, the defect's charge goes from 0 to −1, then −2. (0/−1) isn't settled: at a charge of 0, a further hole may well be held like the one before it, but this method can't show by how much. (−1/−2) lies 1.72 eV above the valence-band top and 3.01 eV below the conduction-band bottom. It isn't known whether the defect can turn positive.", "Counting from the valence-band top, the study from r²SCAN's energies, in HSE06's gap of 3.1 eV, has (0/−1) not settled; (−1/−2) at 0.88 eV. That puts (−1/−2) 2.20 eV below HSE06's conduction-band bottom. That study's energy at a charge of −1 isn't plain r²SCAN's, whose self-interaction tends to spread a carrier. The trapped hole's energy is taken from its orbital, as calculated in the same structure without that carrier.", "At a charge of −2, it has 6 O at 2.34 to 2.38 Å, where Rh had 6 O at 2.09 Å. At a charge of −1, with one unpaired electron and 72% of the atoms' spin on one Rh, it has 6 O at 2.32 to 2.43 Å, where Rh had 6 O at 2.09 Å.", "At a charge of 0, DD-RSH-CAM leaves a force of 1.2 eV/Å, net of any in the perfect cell, on an atom of a localised state that misses being stable by 0.18 eV, so that state might gain up to some tenths of an eV by relaxing. With self-interaction taken out, the study in r²SCAN traps a hole 0.88 eV from the valence-band top, at a charge of −1. Methods can differ by half an eV or more on such a carrier, even on one structure.", "These further numbers aren't settled. By DD-RSH-CAM's own states, at 0, −1 and −2, (0/−1) lies 0.10 eV inside the valence band."], "on_the_method": {"known_error": "This sort of defect wasn't checked systematically, but donors' levels deeper than 0.1 eV were 0.4 eV from measured ones on average, and anion vacancies' 0.2 eV."}}, "run_times": {"this_property": ["Our DFT code, r²SCAN DFPT permittivity and Born charges with their ground state (14 atoms, 96 k-points, further k-points of its own for the field's response): 16 s on 16 vCPUs (Intel Xeon).", "Our DFT code, RPA@r²SCAN dielectric matrix at one q-point with its ground state (14 atoms, 4 k-points, 744 empty bands, 150 eV screening cutoff): 21 s on 16 vCPUs (Intel Xeon).", "Our DFT code, DD-RSH-CAM single point (14 atoms, 4×4×4 k-mesh): 46 s on 16 vCPUs (Intel Xeon).", "Our DFT code, DD-RSH-CAM's screened stand-in single point with band energies (14 atoms, 4×4×4 k-mesh, bands at 4 k-points): 90 s on 16 vCPUs (Intel Xeon).", "Our DFT code, r²SCAN single point (14 atoms, 4×4×4 k-mesh): 6 s on 4 vCPUs (Intel Xeon).", "Our DFT code, HSE06 single point with band energies (14 atoms, 4×4×4 k-mesh, bands at 4 k-points): 80 s on 16 vCPUs (Intel Xeon).", "Our DFT code, r²SCAN single point with band energies (14 atoms, 5×5×5 k-mesh, bands at 4 k-points): 10 s on 4 vCPUs (Intel Xeon).", "Our DFT code, r²SCAN DFPT Γ-point phonons, permittivity and Born charges with their ground state (14 atoms, 96 k-points, further k-points of its own for the field's response): 65 s on 16 vCPUs (Intel Xeon).", "pydefect, finite-size charge corrections, 16 runs: 2 to 5 s each on 4 vCPUs (AMD EPYC), summing to 52 s.", "Its runs, timed or not, include those on the perfect crystal, and the semilocal search for the defect's structures."]}}